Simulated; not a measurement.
{"material": "amorphous SiO₂/largely crystalline HfO₂ with an oxide layer of 75% Sn and 25% W", "family": "dipole layers between amorphous silica and largely crystalline hafnia", "design": {"dopant": "Sn", "codopant": "W", "share": 25}, "added_cations_1e14_per_cm2": {"Sn": 5.44, "W": 1.81}, "method": "Learned potentials made this structure. NEP89 quenched the two films, and PET-MAD relaxed them, and then, with every mass set to 25 u, melted the middle of the stack at 5000 K, held it at 3200 K for 4.5 ps, cooled it to 1400 K in 9 ps and then to 100 K, and relaxed it. r²SCAN at 500 eV (PAW, Γ point, dipole correction) then relaxed it for up to 12 steps, towards 0.12 eV/Å. Atoms tagged 0 stayed where the potentials put them, and those tagged 2 moved as one body. The undoped stacks' and crystalline oxides' values were calculated beforehand in the DFT code, with the same PAW files. A threshold shift is the vacuum step of a blank, which is the same stack with a layer of HfO₂, less this stack's.", "check_against_measurements": "This method missed its check: for six elements, differences between mean shifts were 0.32 V off, where 0.25 was allowed and predicting no change gives 0.44. That supports a large change's direction, and not its size. The other quantities are unchecked. No measured shift was compared for Sn. No measured shift was compared for W.", "limits": "There is no silicon channel, gate metal or fixed charge, and the layer was put at the interface by hand. The potentials have no explicit long-range electrostatics. PET-MAD's energies favour large dipoles more than r²SCAN's do, so it probably exaggerates differences between layers. The slab's free faces can set its gap. The melt's height is fixed by an assumed volume for each oxide, which the added thickness mostly repeats.", "note": "This is one small glass. Its step scatters from glass to glass by 0.6 to 1.2 V, depending on the layer, so only the mean of many is a prediction. A state's shares are as the DFT code divides it among the atoms, and another division would give other shares.", "zero_of_the_shifts": "The blank only adds HfO₂ to HfO₂, which should shift nothing, yet its vacuum step lies 0.26 ± 0.05 V from that of the stack with no layer, for an unknown cause. So the zero of these shifts is unsure by about that much, and those from the blank were mostly more negative than the measured ones. This layer's mean shift is negative from the blank and positive from the stack with no layer, so the calculation doesn't show which way it moves a threshold.", "threshold_shift_of_all_cells_V": {"mean": -0.111, "standard_error": 0.076, "cells": 116, "mean_from_the_stack_with_no_layer": 0.153}, "r2SCAN": {"vacuum_step_hafnia_less_silica_eV": -1.322, "slab_gap_eV": 2.123, "highest_filled_state_shares": {"Si": 0.0, "O": 0.93, "Hf": 0.07, "Sn": 0.0, "W": 0.0}, "lowest_empty_state_shares": {"Si": 0.03, "O": 0.56, "Hf": 0.03, "Sn": 0.31, "W": 0.07}, "threshold_shift_V": -0.473, "largest_force_left_eV_per_angstrom": 0.306, "dopants": {"Sn": {"effective_coordination_number": 4.9, "oxygen_bond_angstrom": 2.042, "share_of_its_oxygens_on_Si": 0.27, "share_of_its_oxygens_on_Hf": 0.65}, "W": {"effective_coordination_number": 3.88, "oxygen_bond_angstrom": 1.803, "share_of_its_oxygens_on_Si": 0.12, "share_of_its_oxygens_on_Hf": 0.38}}, "Si_O_Si_bridges": 43, "oxygens_on_one_Si": 10, "O_O_bonds": 0}, "structure_from_the_learned_potentials": {"cell_angstrom": [10.5, 10.5, 30.0], "elements": "Si O O Si O O Si O O O O O O O O O O O Si Si O Si O O O O Si Si O O Si O O Si Si O Si O Si Si O O O O Si Si O O O O O O O Si Si O O O Si Si Si O O Si O O O Si O O O Si O O O O Hf O O O O Hf O O O O Hf O O O O O O Hf O Hf O O Hf O O O O Hf Hf Hf Hf Hf O Hf Hf Hf Hf O Hf Hf Hf O Hf O O O O Hf O Hf O O O O O O O O O O Hf O O Hf O Hf O O O Sn Sn O O O O O Sn O Sn O O W O O O Sn O O O Sn O O W O", "tags": "00100110100011011001000010011011101100100111100001101101110010010111010111121121111211222212122221221222112121112122112211122111221212221122211211111111111111111111111111", "positions_angstrom": [[9.808, 4.388, 6.203], [6.827, 3.411, 7.997], [9.596, 7.373, 12.47], [0.954, 9.727, 6.65], [6.502, 7.398, 5.655], [4.992, 6.666, 9.925], [3.048, 4.531, 9.399], [2.878, 5.903, 8.559], [8.436, 7.625, 10.038], [0.759, 0.532, 5.665], [5.803, 4.938, 6.207], [9.678, 7.114, 7.658], [5.06, 6.503, 12.478], [5.997, 9.237, 10.69], [9.866, 4.404, 7.818], [3.016, 8.355, 9.352], [9.959, 1.338, 12.091], [4.779, 7.23, 7.492], [6.358, 0.833, 6.639], [8.59, 1.479, 11.221], [8.28, 4.0, 5.809], [10.03, 7.358, 6.095], [0.396, 3.266, 5.71], [7.738, 0.859, 7.537], [5.989, 4.059, 10.51], [0.888, 8.255, 5.969], [6.811, 3.658, 6.4], [9.846, 7.124, 10.895], [2.241, 9.861, 11.336], [4.859, 0.7, 7.355], [0.1, 4.336, 9.325], [2.582, 7.292, 11.705], [8.12, 3.045, 11.354], [3.263, 0.778, 7.789], [5.772, 3.105, 9.235], [3.236, 4.833, 11.011], [3.914, 7.117, 8.835], [10.159, 9.804, 7.673], [5.952, 0.375, 10.953], [6.037, 6.415, 6.85], [4.265, 3.652, 8.816], [0.957, 3.24, 13.198], [5.979, 1.534, 9.737], [1.63, 3.912, 9.006], [3.563, 6.038, 12.051], [0.844, 1.93, 6.515], [7.196, 6.24, 8.008], [6.655, 10.052, 5.658], [10.175, 5.834, 5.529], [2.08, 1.914, 11.402], [10.238, 5.723, 10.152], [2.39, 1.992, 7.078], [0.495, 8.162, 10.395], [3.034, 0.715, 10.965], [7.415, 8.677, 6.052], [5.407, 10.46, 14.826], [10.438, 3.267, 10.561], [3.237, 0.859, 9.377], [9.21, 0.554, 8.184], [8.287, 7.394, 8.427], [0.618, 2.469, 11.817], [6.299, 2.237, 5.794], [8.869, 8.301, 5.407], [2.064, 8.419, 10.671], [10.222, 1.77, 7.715], [7.578, 5.78, 11.598], [7.303, 0.663, 11.817], [7.06, 4.22, 11.697], [7.6, 8.695, 7.694], [8.947, 0.763, 9.776], [2.43, 9.941, 7.319], [1.626, 2.715, 14.617], [9.715, 8.861, 15.728], [1.679, 8.695, 14.329], [6.1, 5.467, 21.002], [6.228, 9.004, 24.581], [6.013, 3.206, 18.037], [7.104, 8.248, 14.177], [2.73, 9.007, 24.583], [7.569, 2.612, 19.151], [2.817, 7.785, 20.018], [6.243, 6.681, 17.769], [7.23, 4.947, 18.126], [4.475, 6.601, 22.579], [9.953, 3.878, 17.748], [9.91, 6.598, 17.632], [4.473, 2.604, 24.155], [9.726, 6.565, 24.54], [0.977, 9.326, 22.77], [2.727, 3.752, 24.593], [5.816, 1.169, 17.446], [6.224, 1.311, 24.526], [4.108, 10.335, 19.04], [2.727, 10.441, 23.05], [0.969, 1.356, 22.57], [6.229, 10.442, 23.053], [4.473, 1.351, 22.569], [2.542, 0.123, 20.977], [9.728, 10.446, 23.056], [9.728, 9.009, 24.588], [9.906, 5.4, 20.663], [4.478, 9.324, 22.764], [7.977, 1.355, 22.574], [4.478, 7.858, 24.16], [0.825, 1.529, 20.494], [1.275, 10.081, 15.734], [0.974, 2.604, 24.16], [0.612, 5.21, 16.89], [6.222, 3.752, 24.583], [1.084, 6.53, 20.352], [8.901, 4.25, 19.284], [9.629, 8.474, 17.911], [7.98, 7.858, 24.16], [4.622, 5.581, 18.691], [6.225, 5.192, 23.059], [2.725, 5.193, 23.065], [3.226, 4.119, 19.098], [5.717, 7.98, 19.39], [0.977, 7.86, 24.165], [9.725, 1.313, 24.531], [2.878, 5.38, 20.893], [1.048, 0.574, 18.815], [4.978, 3.018, 19.786], [9.727, 5.195, 23.066], [7.98, 6.604, 22.578], [4.651, 6.645, 20.507], [9.796, 0.152, 20.989], [6.163, 0.418, 20.741], [7.978, 4.078, 22.773], [7.981, 9.326, 22.768], [2.529, 2.633, 20.274], [2.727, 6.565, 24.536], [4.072, 8.016, 14.434], [2.723, 1.31, 24.521], [0.976, 4.079, 22.778], [6.23, 6.562, 24.531], [8.143, 1.102, 20.394], [5.425, 8.72, 16.888], [4.472, 4.075, 22.768], [7.975, 2.606, 24.16], [9.724, 3.755, 24.592], [4.238, 1.296, 20.488], [5.773, 6.396, 15.818], [0.973, 6.606, 22.582], [3.051, 0.115, 16.286], [6.6, 4.858, 14.86], [9.108, 7.422, 14.443], [0.478, 6.424, 14.876], [3.862, 3.072, 17.478], [6.401, 3.966, 13.151], [3.239, 2.386, 14.528], [6.015, 3.319, 15.948], [6.069, 9.847, 18.561], [0.262, 8.23, 19.672], [4.321, 1.616, 16.011], [2.925, 5.678, 13.554], [1.193, 8.937, 17.396], [5.565, 8.719, 15.07], [2.613, 6.568, 16.306], [9.677, 2.655, 20.357], [8.411, 5.631, 14.895], [6.346, 7.314, 11.161], [4.508, 0.682, 11.658], [8.037, 10.208, 18.89], [1.411, 3.898, 15.678], [2.151, 9.443, 19.155], [7.722, 7.931, 17.664], [0.81, 1.364, 15.06], [2.224, 6.981, 14.672], [1.613, 5.299, 18.664]]}, "structure_after_r2SCAN": {"cell_angstrom": [10.5, 10.5, 30.0], "elements": "Si O O Si O O Si O O O O O O O O O O O Si Si O Si O O O O Si Si O O Si O O Si Si O Si O Si Si O O O O Si Si O O O O O O O Si Si O O O Si Si Si O O Si O O O Si O O O Si O O O O Hf O O O O Hf O O O O Hf O O O O O O Hf O Hf O O Hf O O O O Hf Hf Hf Hf Hf O Hf Hf Hf Hf O Hf Hf Hf O Hf O O O O Hf O Hf O O O O O O O O O O Hf O O Hf O Hf O O O Sn Sn O O O O O Sn O Sn O O W O O O Sn O O O Sn O O W O", "tags": "00100110100011011001000010011011101100100111100001101101110010010111010111121121111211222212122221221222112121112122112211122111221212221122211211111111111111111111111111", "positions_angstrom": [[9.808, 4.388, 6.203], [6.827, 3.411, 7.997], [9.658, 7.316, 12.344], [0.954, 9.727, 6.65], [6.502, 7.398, 5.655], [4.971, 6.717, 9.986], [3.024, 4.507, 9.354], [2.878, 5.903, 8.559], [8.478, 7.588, 10.015], [0.759, 0.532, 5.665], [5.803, 4.938, 6.207], [9.678, 7.114, 7.658], [4.972, 6.126, 12.523], [5.918, 9.238, 10.759], [9.866, 4.404, 7.818], [3.033, 8.377, 9.304], [9.899, 1.292, 12.047], [4.779, 7.23, 7.492], [6.358, 0.833, 6.639], [8.54, 1.434, 11.168], [8.28, 4.0, 5.809], [10.03, 7.358, 6.095], [0.396, 3.266, 5.71], [7.738, 0.859, 7.537], [5.966, 4.064, 10.489], [0.888, 8.255, 5.969], [6.811, 3.658, 6.4], [9.885, 7.082, 10.776], [2.232, 9.837, 11.304], [4.859, 0.7, 7.355], [0.111, 4.285, 9.265], [2.625, 7.266, 11.644], [8.125, 3.017, 11.18], [3.263, 0.778, 7.789], [5.764, 3.096, 9.224], [3.106, 4.74, 10.977], [3.914, 7.117, 8.835], [10.159, 9.804, 7.673], [5.893, 0.377, 10.958], [6.037, 6.415, 6.85], [4.265, 3.652, 8.816], [0.659, 3.417, 12.988], [5.944, 1.525, 9.726], [1.631, 3.881, 8.914], [3.431, 5.9, 12.05], [0.844, 1.93, 6.515], [7.196, 6.24, 8.008], [6.655, 10.052, 5.658], [10.175, 5.834, 5.529], [2.001, 1.873, 11.448], [10.277, 5.637, 10.144], [2.39, 1.992, 7.078], [0.546, 8.102, 10.294], [2.988, 0.717, 10.962], [7.415, 8.677, 6.052], [5.39, 10.405, 14.362], [10.401, 3.117, 10.37], [3.196, 0.887, 9.377], [9.21, 0.554, 8.184], [8.287, 7.394, 8.427], [0.515, 2.442, 11.707], [6.299, 2.237, 5.794], [8.869, 8.301, 5.407], [2.094, 8.401, 10.62], [10.222, 1.77, 7.715], [7.528, 5.754, 11.646], [7.25, 0.678, 11.81], [7.087, 4.174, 11.624], [7.6, 8.695, 7.694], [8.917, 0.669, 9.767], [2.43, 9.941, 7.319], [1.281, 2.867, 14.414], [9.058, 8.891, 15.372], [1.32, 8.749, 13.986], [5.373, 5.409, 20.453], [5.43, 8.927, 24.047], [5.205, 3.46, 17.779], [6.819, 8.029, 13.421], [1.932, 8.93, 24.049], [6.645, 2.756, 18.977], [2.085, 7.667, 19.547], [5.639, 6.791, 17.404], [6.564, 5.024, 17.716], [3.677, 6.524, 22.044], [8.944, 3.783, 17.267], [9.482, 6.736, 17.245], [3.675, 2.527, 23.62], [8.928, 6.488, 24.005], [0.179, 9.249, 22.235], [1.928, 3.675, 24.058], [5.188, 1.282, 17.136], [5.426, 1.234, 23.991], [3.312, 10.342, 18.49], [1.929, 10.364, 22.515], [0.171, 1.279, 22.036], [5.431, 10.365, 22.518], [3.674, 1.274, 22.035], [1.746, 0.043, 20.437], [8.93, 10.368, 22.521], [8.93, 8.932, 24.053], [9.13, 5.353, 20.231], [3.68, 9.247, 22.229], [7.179, 1.278, 22.039], [3.68, 7.781, 23.625], [0.004, 1.367, 19.934], [0.967, 10.164, 15.372], [0.176, 2.526, 23.625], [-0.44, 5.079, 16.373], [5.423, 3.675, 24.048], [0.304, 6.446, 19.782], [8.085, 4.218, 18.932], [9.032, 8.602, 17.524], [7.181, 7.781, 23.626], [3.965, 5.405, 18.162], [5.427, 5.115, 22.524], [1.927, 5.116, 22.531], [2.342, 4.051, 18.522], [4.85, 7.996, 18.902], [0.179, 7.783, 23.63], [8.927, 1.236, 23.996], [2.084, 5.278, 20.329], [0.132, 0.348, 18.252], [4.073, 3.042, 19.428], [8.929, 5.118, 22.532], [7.182, 6.527, 22.043], [3.865, 6.527, 19.98], [8.968, 0.063, 20.462], [5.349, 0.352, 20.182], [7.179, 4.001, 22.238], [7.183, 9.25, 22.233], [1.65, 2.492, 19.584], [1.929, 6.488, 24.002], [3.817, 8.187, 13.909], [1.925, 1.233, 23.986], [0.178, 4.002, 22.243], [5.432, 6.485, 23.996], [7.346, 1.084, 19.897], [5.156, 8.756, 16.4], [3.674, 3.998, 22.233], [7.177, 2.529, 23.625], [8.926, 3.678, 24.058], [3.413, 1.287, 19.97], [5.584, 6.554, 15.354], [0.175, 6.529, 22.048], [2.795, 0.099, 15.692], [6.324, 4.882, 14.607], [8.84, 7.368, 14.138], [0.205, 6.469, 14.724], [3.193, 3.032, 17.026], [6.556, 3.74, 13.089], [2.882, 2.581, 14.193], [5.442, 3.47, 15.671], [5.286, 9.919, 18.141], [-0.379, 8.267, 19.265], [3.932, 1.733, 15.612], [2.666, 5.642, 13.497], [0.752, 8.856, 16.885], [5.356, 8.678, 14.563], [2.606, 6.956, 15.989], [8.924, 2.558, 19.807], [8.243, 5.563, 14.818], [6.225, 7.316, 11.388], [4.455, 0.735, 11.658], [7.267, 10.276, 18.342], [0.983, 3.983, 15.531], [1.463, 9.343, 18.703], [7.249, 7.763, 17.659], [0.511, 1.477, 14.789], [1.924, 7.079, 14.436], [0.732, 5.171, 18.135]]}, "run_times": ["melt and quench of 2 cells with the learned potential PET-MAD, 64 runs (170 atoms): 2,104 to 5,144 s each on 4 vCPUs (AMD EPYC, Intel Xeon).", "r²SCAN relaxation, 128 runs (170 atoms): 124 to 938 s each on 16 vCPUs (AMD EPYC, Intel Xeon).", "HSE06 single point, 3 runs (170 atoms): 432 to 1,078 s each on 16 vCPUs (AMD EPYC, Intel Xeon)."]}